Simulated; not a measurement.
{"material": "amorphous SiO₂/largely crystalline HfO₂ with an oxide layer of 50% In and 50% Nd", "family": "dipole layers between amorphous silica and largely crystalline hafnia", "design": {"dopant": "Nd", "codopant": "In", "share": 50}, "added_cations_1e14_per_cm2": {"In": 3.63, "Nd": 3.63}, "method": "Learned potentials made this structure. NEP89 quenched the two films, and PET-MAD relaxed them, and then, with every mass set to 25 u, melted the middle of the stack at 5000 K, held it at 3200 K for 4.5 ps, cooled it to 1400 K in 9 ps and then to 100 K, and relaxed it. r²SCAN in our DFT code at 500 eV (PAW, Γ point, dipole correction) then relaxed it for up to 12 steps, towards 0.12 eV/Å. Atoms tagged 0 stayed where the potentials put them, and those tagged 2 moved as one body. The undoped stacks' and crystalline oxides' values were calculated beforehand in our DFT code, with the same PAW files. A threshold shift is the vacuum step of a blank, which is the same stack with a layer of HfO₂, less this stack's. The learned potential is poor for open 4f shells, so it melted La in place of Nd, and only the DFT relaxation tells the two apart. There Nd is trivalent, with its 4f electrons held in the core, so their levels are left out of the gap.", "check_against_measurements": "This method missed its check: for six elements, differences between mean shifts were 0.32 V off, where 0.25 was allowed and predicting no change gives 0.44. That supports a large change's direction, and not its size. The other quantities are unchecked. No measured shift was compared for In. No measured shift was compared for Nd.", "limits": "There is no silicon channel, gate metal or fixed charge, and the layer was put at the interface by hand. The potentials have no explicit long-range electrostatics. PET-MAD's energies favour large dipoles more than r²SCAN's do, so it probably exaggerates differences between layers. The slab's free faces can set its gap. The melt's height is fixed by an assumed volume for each oxide, which the added thickness mostly repeats.", "note": "This is one small glass. Its step scatters from glass to glass by 0.6 to 1.2 V, depending on the layer, so only the mean of many is a prediction. A state's shares are as our DFT code divides it among the atoms, and another division would give other shares.", "caution": "Some of these results are doubtful; see the notes after them.", "zero_of_the_shifts": "The blank only adds HfO₂ to HfO₂, which should shift nothing, yet its vacuum step lies 0.26 ± 0.05 V from that of the stack with no layer, for an unknown cause. So the zero of these shifts is unsure by about that much, and those from the blank were mostly more negative than the measured ones.", "threshold_shift_of_all_cells_V": {"mean": -0.443, "standard_error": 0.072, "cells": 127, "mean_from_the_stack_with_no_layer": -0.181}, "r2SCAN": {"vacuum_step_hafnia_less_silica_eV": 0.444, "slab_gap_eV": 2.899, "highest_filled_state_shares": {"O": 0.94, "Si": 0.0, "Hf": 0.02, "Nd": 0.02, "In": 0.01}, "lowest_empty_state_shares": {"O": 0.58, "Si": 0.06, "Hf": 0.03, "Nd": 0.07, "In": 0.27}, "threshold_shift_V": -1.499, "largest_force_left_eV_per_angstrom": 0.217, "dopants": {"In": {"effective_coordination_number": 4.13, "oxygen_bond_angstrom": 2.1, "share_of_its_oxygens_on_Si": 0.31, "share_of_its_oxygens_on_Hf": 0.62}, "Nd": {"effective_coordination_number": 5.55, "oxygen_bond_angstrom": 2.4, "share_of_its_oxygens_on_Si": 0.3, "share_of_its_oxygens_on_Hf": 0.74}}, "Si_O_Si_bridges": 43, "oxygens_on_one_Si": 10, "O_O_bonds": 0}, "structure_from_the_learned_potentials": {"cell_angstrom": [10.5, 10.5, 29.0], "elements": "O Si O O O Si Si Si Si O O Si O O Si O O Si O O O Si O O O O O Si Si Si O O O O O Si O Si O Si O O O Si Si O O O Si Si O O Si O Si O O O O O O Si O O Si O O O O O O Si Hf O O Hf O Hf O Hf O O Hf O Hf O O O O O Hf Hf Hf O O Hf O O O Hf O Hf O Hf O O O O Hf Hf Hf Hf O Hf O O O Hf O O O O O Hf O Hf O O O O Hf O O O O Hf O O O O O Hf O O O O O Nd O O In In In O Nd In O O O O Nd O Nd O", "tags": "00010110100001111010110111100011010001011100000110011110100001100101011122221121112222111111222122112222111122111222211221212211111221112122221111111111111111111111", "positions_angstrom": [[9.705, 2.914, 5.161], [5.353, 4.503, 6.571], [2.316, 9.972, 5.685], [4.588, 4.202, 10.604], [0.91, 6.389, 7.501], [8.497, 4.3, 9.834], [5.039, 9.57, 11.453], [0.956, 6.766, 5.902], [2.868, 3.894, 15.597], [6.154, 0.969, 7.767], [7.594, 1.298, 5.599], [10.492, 2.656, 8.311], [0.578, 3.699, 7.215], [8.028, 8.28, 10.325], [3.334, 3.414, 9.801], [1.747, 7.179, 10.009], [1.954, 9.851, 10.051], [9.18, 1.547, 5.937], [5.431, 10.261, 10.016], [6.654, 5.392, 6.192], [0.461, 3.429, 12.627], [2.279, 8.466, 10.872], [1.204, 1.643, 8.689], [1.579, 8.571, 12.326], [8.551, 7.434, 12.914], [6.444, 8.246, 15.56], [7.078, 3.866, 10.554], [7.882, 5.614, 7.198], [3.874, 9.891, 6.222], [2.011, 6.292, 8.687], [0.558, 6.004, 13.045], [6.292, 6.286, 9.83], [5.508, 2.968, 6.054], [6.55, 3.001, 14.339], [10.183, 0.298, 5.588], [0.75, 9.684, 6.151], [4.953, 0.424, 5.519], [7.781, 6.934, 9.519], [9.308, 1.839, 7.536], [1.512, 2.275, 12.272], [9.895, 0.207, 9.897], [2.51, 2.808, 11.088], [0.666, 5.363, 5.079], [6.073, 1.426, 6.201], [3.725, 6.947, 6.384], [9.153, 5.271, 6.353], [5.13, 4.514, 8.192], [2.407, 4.654, 9.138], [0.3, 4.61, 13.78], [10.303, 4.247, 5.894], [4.221, 5.457, 5.927], [9.785, 3.36, 9.615], [0.841, 0.078, 9.127], [9.106, 9.726, 12.224], [5.87, 4.709, 9.675], [3.804, 10.355, 7.786], [0.627, 0.95, 11.972], [2.442, 7.147, 5.448], [4.506, 8.368, 6.147], [0.769, 9.697, 7.784], [0.193, 8.203, 5.685], [7.964, 8.562, 11.946], [6.406, 9.012, 12.147], [7.91, 7.113, 7.848], [4.909, 0.551, 8.736], [4.026, 3.996, 14.48], [7.689, 4.542, 8.419], [4.105, 2.046, 9.187], [3.37, 6.848, 7.981], [3.902, 8.432, 11.128], [8.892, 5.849, 10.129], [9.611, 0.586, 11.47], [0.886, 6.543, 23.483], [0.878, 2.541, 21.915], [0.886, 5.066, 22.099], [4.384, 1.289, 23.495], [9.588, 9.052, 20.206], [6.36, 3.07, 16.453], [2.636, 5.392, 23.915], [0.7, 10.474, 19.41], [9.157, 1.053, 19.81], [6.056, 9.134, 20.294], [6.134, 3.952, 22.389], [6.136, 0.14, 23.921], [0.883, 1.286, 23.494], [7.882, 10.319, 22.1], [6.284, 5.28, 16.649], [4.683, 6.737, 18.833], [0.27, 6.773, 15.428], [8.724, 1.272, 15.424], [7.725, 10.076, 19.566], [4.583, 2.488, 19.747], [7.885, 6.542, 23.485], [4.381, 7.79, 21.907], [0.884, 10.321, 22.093], [6.056, 5.328, 18.66], [2.633, 2.582, 23.869], [7.88, 2.542, 21.909], [2.117, 7.737, 17.151], [10.442, 7.84, 13.704], [6.137, 7.832, 23.863], [7.884, 1.29, 23.493], [4.385, 10.317, 22.106], [2.634, 3.95, 22.393], [1.835, 10.467, 17.239], [9.209, 8.765, 15.33], [3.774, 1.014, 18.892], [8.58, 1.745, 11.878], [6.134, 9.204, 22.391], [9.633, 9.206, 22.379], [8.006, 2.675, 19.724], [0.954, 3.82, 19.587], [2.854, 2.401, 16.285], [4.385, 6.537, 23.49], [2.628, 7.835, 23.86], [9.627, 2.586, 23.871], [7.88, 7.792, 21.9], [1.1, 5.997, 17.194], [0.85, 5.889, 19.285], [9.635, 5.397, 23.913], [4.384, 5.066, 22.1], [5.77, 1.144, 16.377], [9.635, 7.837, 23.85], [3.808, 0.495, 16.928], [4.381, 2.538, 21.91], [2.633, 9.203, 22.385], [0.996, 9.413, 14.631], [3.777, 9.737, 15.281], [2.442, 9.306, 20.142], [4.486, 9.238, 17.796], [4.272, 8.55, 19.604], [9.636, 0.142, 23.911], [6.135, 5.39, 23.913], [7.795, 6.228, 18.865], [0.98, 1.858, 19.006], [0.517, 8.903, 16.558], [2.63, 0.14, 23.914], [9.562, 3.918, 20.284], [7.884, 5.069, 22.098], [0.887, 7.791, 21.896], [6.131, 2.583, 23.864], [9.632, 3.954, 22.394], [2.942, 5.217, 16.56], [1.341, 4.066, 14.943], [2.873, 3.701, 20.208], [10.006, 7.399, 17.668], [6.488, 1.301, 19.691], [4.791, 2.662, 12.898], [2.507, 1.776, 13.443], [6.247, 3.935, 20.233], [9.575, 6.984, 19.684], [7.47, 10.094, 15.905], [8.487, 2.524, 13.791], [4.378, 0.185, 12.415], [0.35, 1.9, 16.666], [2.645, 10.131, 13.625], [9.317, 4.327, 14.397], [10.074, 10.206, 17.797], [7.53, 9.37, 17.829], [7.852, 3.126, 17.746], [4.347, 7.534, 16.218], [0.56, 4.011, 17.603], [8.149, 6.85, 16.236], [5.07, 3.466, 18.013]]}, "structure_after_r2SCAN": {"cell_angstrom": [10.5, 10.5, 29.0], "elements": "O Si O O O Si Si Si Si O O Si O O Si O O Si O O O Si O O O O O Si Si Si O O O O O Si O Si O Si O O O Si Si O O O Si Si O O Si O Si O O O O O O Si O O Si O O O O O O Si Hf O O Hf O Hf O Hf O O Hf O Hf O O O O O Hf Hf Hf O O Hf O O O Hf O Hf O Hf O O O O Hf Hf Hf Hf O Hf O O O Hf O O O O O Hf O Hf O O O O Hf O O O O Hf O O O O O Hf O O O O O Nd O O In In In O Nd In O O O O Nd O Nd O", "tags": "00010110100001111010110111100011010001011100000110011110100001100101011122221121112222111111222122112222111122111222211221212211111221112122221111111111111111111111", "positions_angstrom": [[9.705, 2.914, 5.161], [5.353, 4.503, 6.571], [2.316, 9.972, 5.685], [4.573, 4.18, 10.609], [0.91, 6.389, 7.501], [8.492, 4.33, 9.837], [4.94, 9.734, 11.472], [0.956, 6.766, 5.902], [2.599, 4.352, 15.584], [6.154, 0.969, 7.767], [7.594, 1.298, 5.599], [10.492, 2.656, 8.311], [0.578, 3.699, 7.215], [7.849, 8.335, 10.308], [3.332, 3.406, 9.768], [1.774, 7.206, 9.984], [2.006, 9.891, 9.999], [9.18, 1.547, 5.937], [5.432, 10.296, 10.012], [6.654, 5.392, 6.192], [0.386, 3.622, 12.326], [2.288, 8.508, 10.846], [1.204, 1.643, 8.689], [1.523, 8.646, 12.233], [8.257, 7.49, 12.891], [6.166, 8.699, 15.518], [7.076, 3.882, 10.549], [7.882, 5.614, 7.198], [3.874, 9.891, 6.222], [2.011, 6.292, 8.687], [0.402, 6.197, 12.804], [6.243, 6.284, 9.816], [5.508, 2.968, 6.054], [6.387, 3.384, 14.092], [10.183, 0.298, 5.588], [0.75, 9.684, 6.151], [4.953, 0.424, 5.519], [7.718, 6.962, 9.522], [9.308, 1.839, 7.536], [1.416, 2.407, 12.204], [9.908, 0.204, 9.884], [2.497, 2.801, 11.037], [0.666, 5.363, 5.079], [6.073, 1.426, 6.201], [3.725, 6.947, 6.384], [9.153, 5.271, 6.353], [5.13, 4.514, 8.192], [2.411, 4.658, 9.114], [0.173, 4.784, 13.502], [10.303, 4.247, 5.894], [4.221, 5.457, 5.927], [9.784, 3.396, 9.59], [0.851, 0.082, 9.124], [9.066, 9.712, 12.15], [5.851, 4.701, 9.69], [3.804, 10.355, 7.786], [0.577, 1.029, 11.965], [2.442, 7.147, 5.448], [4.506, 8.368, 6.147], [0.769, 9.697, 7.784], [0.193, 8.203, 5.685], [7.797, 8.661, 11.924], [6.315, 9.252, 12.195], [7.91, 7.113, 7.848], [4.909, 0.551, 8.736], [4.002, 4.2, 14.74], [7.689, 4.542, 8.419], [4.1, 2.059, 9.137], [3.37, 6.848, 7.981], [3.904, 8.507, 11.149], [8.846, 5.892, 10.13], [9.576, 0.604, 11.444], [0.262, 7.065, 23.292], [0.253, 3.063, 21.724], [0.262, 5.588, 21.908], [3.76, 1.811, 23.304], [8.973, 9.639, 20.052], [5.736, 3.712, 16.145], [2.011, 5.914, 23.724], [0.055, 11.126, 19.555], [8.57, 1.635, 19.624], [5.426, 9.675, 20.1], [5.509, 4.474, 22.198], [5.512, 0.663, 23.731], [0.258, 1.808, 23.304], [7.258, 10.842, 21.91], [5.794, 5.933, 16.425], [4.219, 7.282, 18.627], [-0.27, 6.891, 15.27], [8.524, 1.571, 15.308], [7.089, 10.686, 19.472], [3.969, 3.064, 19.483], [7.26, 7.064, 23.295], [3.756, 8.312, 21.717], [0.26, 10.843, 21.903], [5.609, 5.884, 18.436], [2.008, 3.105, 23.679], [7.255, 3.064, 21.719], [1.709, 8.295, 16.878], [10.193, 7.934, 13.555], [5.512, 8.354, 23.672], [7.259, 1.813, 23.303], [3.761, 10.839, 21.916], [2.01, 4.473, 22.203], [1.44, 11.133, 16.124], [8.889, 9.166, 15.178], [3.24, 1.558, 18.601], [8.518, 1.747, 11.79], [5.509, 9.726, 22.2], [9.009, 9.729, 22.189], [7.393, 3.279, 19.508], [0.386, 4.389, 19.402], [2.426, 2.98, 16.404], [3.76, 7.059, 23.299], [2.003, 8.357, 23.67], [9.002, 3.109, 23.68], [7.255, 8.314, 21.71], [0.714, 6.549, 17.053], [0.4, 6.457, 19.133], [9.011, 5.919, 23.722], [3.759, 5.588, 21.909], [5.195, 1.775, 16.011], [9.01, 8.36, 23.66], [3.368, 0.976, 16.64], [3.756, 3.06, 21.719], [2.008, 9.725, 22.195], [0.726, 9.439, 14.363], [3.666, 10.041, 15.068], [1.836, 9.895, 19.984], [3.954, 9.773, 17.652], [3.662, 9.066, 19.432], [9.011, 0.665, 23.72], [5.51, 5.913, 23.723], [7.37, 6.801, 18.612], [0.484, 2.416, 18.884], [0.139, 9.471, 16.315], [2.005, 0.662, 23.723], [8.974, 4.466, 20.077], [7.259, 5.592, 21.907], [0.262, 8.314, 21.706], [5.507, 3.105, 23.674], [9.008, 4.476, 22.203], [2.554, 5.822, 16.293], [1.268, 4.352, 14.613], [2.287, 4.245, 20.022], [9.632, 7.958, 17.467], [5.891, 1.89, 19.498], [4.544, 2.785, 12.977], [2.352, 2.005, 13.453], [5.67, 4.509, 20.03], [9.146, 7.602, 19.467], [7.181, 10.502, 15.704], [8.262, 2.708, 13.622], [4.224, 0.403, 12.309], [0.031, 2.398, 16.573], [2.375, 10.312, 13.554], [9.215, 4.442, 14.106], [10.052, 10.752, 17.738], [7.212, 10.125, 17.7], [7.196, 3.782, 17.559], [4.042, 8.003, 16.155], [0.179, 4.579, 17.403], [7.83, 7.273, 16.102], [4.518, 4.101, 17.799]]}, "notes_on_the_results": {"known_limit": "Where our DFT code holds a lanthanide's 4f shell in the core, it uses pslibrary's PAW files with an added f projector. That projector was set by agreement with VASP, so a repeat in VASP isn't wholly independent. "}, "run_times": ["melt and quench of 2 cells with the learned potential PET-MAD, 64 runs (164 atoms): 2,757 to 4,960 s each on 4 vCPUs (AMD EPYC, Intel Xeon).", "r²SCAN relaxation in our DFT code, 127 runs (164 atoms): 118 to 1,465 s each on 16 vCPUs (AMD EPYC, Intel Xeon).", "HSE06 single point in our DFT code, 4 runs (164 atoms): 840 to 1,235 s each on 16 vCPUs (Intel Xeon)."]}